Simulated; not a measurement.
{"formula": "CoPd2S2", "space_group": "Ibam", "property": "band gap", "method": {"name": "HSE06, without phonons or spin–orbit coupling", "program": "dft", "known_error": "In our tests HSE06 left no gap in two magnets that are measured to have one of about 1 eV or more."}, "notes": ["The calculation keeps the crystal's symmetry, so it could miss a gap that needs orbitals or charges to order, or atoms to pair."], "caution": "Some of these results are doubtful; see the notes after them.", "structure": {"cell": {"a": 5.784, "b": 10.068, "c": 4.913}, "sites": [["Co", "4a", 0, 0, 0.25], ["Pd", "8j", 0.1168, 0.3795, 0], ["S", "8j", 0.2089, 0.1359, 0]], "relaxed_in": "r²SCAN", "starting_structure": "a calculated one from the Alexandria database"}, "values": {"band_gap_eV": 0.0, "sizes_of_the_largest_moments_within_atomic_spheres_μB": {"Co": 1.79}}, "ground_state": {"method": "r²SCAN", "program": "dft", "energy_above_hull_meV_per_atom": 111, "band_gap_eV": 0.0, "magnetic_order": "antiferromagnetic", "kind_of_order_is_decided_in_this_method": false}, "notes_on_the_results": {"notes": ["The moments change markedly in HSE06: one on Co is 1.79 μB, against 0.67 μB in r²SCAN.", "The remaining notes are on the crystal's structure and ground state.", "The magnetic order is undecided, since the lowest states are too close to rank with confidence. DFT often gives a metal weak moments that the real one lacks, so this one's may not be real."]}, "run_times": {"this_property": ["HSE06 single point with band energies, 2 runs (20 atoms, 64 k-points, bands at 11 k-points, spin-polarised): 81 s to 1.8 min each on 32 vCPUs (AMD EPYC).", "PBEsol+U single point, 4 runs (20 atoms, 8 k-points, spin-polarised): 9 to 28 s each on 4 vCPUs (AMD EPYC), summing to 59 s.", "PBEsol+U search for the lowest filling of the orbitals (20 atoms, 8 k-points, spin-polarised, light settings): 66 s on 4 vCPUs (AMD EPYC).", "Together these used 1.8 vCPU-hours."]}}